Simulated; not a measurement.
{"formula": "CaFe5P3", "space_group": "Cmcm", "property": "orbital make-up of the electronic states", "method": {"name": "r²SCAN, with Löwdin's projections of the states", "program": "our DFT code", "known_error": "In our tests on 61 crystals, our DFT code and VASP agreed within 0.05 eV on a centre and 1 point on a share nine times in ten, but another choice of orbitals often changes a share by 10 to 60% of itself, and typically moves a centre by 0.1 eV, or by 0.3 for an early metal's d and 0.7 for a metal's p."}, "notes": ["Our DFT code projects the states on free atoms' orbitals, made orthogonal by Löwdin's method, and our own script averages over energy, so counts and shares are approximate.", "A shell's centre is the mean energy of the middle 80% of its filled states, over all its element's atoms, and its marks are the means around their 10% and 90% points. Its count includes its share of the bonds, so a formally empty shell has one too.", "Energies are from the Fermi level, and states are counted down to −12 eV, or −17 for P 3p. A shell may have gaps between its marks, so its centre is a mean and needn't be a level. Weight in a distant band can pull a mark far out, and the centre too.", "Densities of states are of both spins, and are converged to about 5%, except beside narrow peaks and in dips. Those at the Fermi level are averaged over about 0.1 eV, so beside a steep edge they take in its tail.", "The rest of the states lies in shells that aren't named, such as most elements' outer s, or in no orbital, as between the atoms. Most metals' empty p shells aren't projected on, so their neighbours' counts and shares take in part of that weight.", "The empty d shell of Ca is projected on for the shares, and not for the counts.", "The d shell of Ca is wide enough to take in part of the neighbours' states, so its weight at the Fermi level can be too high.", "The remaining notes are on the crystal's structure and ground state.", "r²SCAN puts the magnetic metals Cr, Fe and Co too low in energy beside many of their compounds, so one that has been made can seem unstable, most of all where that element is among its competing phases.", "r²SCAN can give a metal moments that are too large, or that the real one lacks, and can choose the wrong order."], "caution": "The crystal's structure or ground state is in some doubt; see the notes after the results.", "structure": {"cell": {"a": 3.697, "b": 11.995, "c": 11.292}, "sites": [["Ca", "4c", 0, 0.1633, 0.25], ["Fe", "4a", 0, 0, 0], ["Fe", "8f", 0, 0.1928, 0.5563], ["Fe", "8f", 0, 0.443, 0.1444], ["P", "4c", 0, 0.8776, 0.25], ["P", "8f", 0, 0.3792, 0.5511]], "relaxed_in": "r²SCAN", "starting_structure": "a calculated one from the Alexandria database"}, "values": {"filled_shells": {"Fe 3d": {"electrons_per_atom": 6.8, "centre_eV": -2.82, "lower_mark_eV": -5.3, "upper_mark_eV": -0.8}, "P 3p": {"electrons_per_atom": 4.1, "centre_eV": -4.84, "lower_mark_eV": -6.9, "upper_mark_eV": -1.8}}, "states_at_the_fermi_level_per_eV_per_atom": 0.4, "mean_states_per_eV_per_atom_in_ranges_from_the_fermi_level": {"−1.5 to 0 eV": 0.7, "−0.3 to 0 eV": 0.49, "0 to 0.3 eV": 0.51, "0 to 1.5 eV": 0.75}, "shares_at_the_fermi_level_percent": {"Fe 3d": 75, "P 3p": 10, "Ca 3d": 5, "the rest": 10}, "states_at_the_fermi_level_per_eV_per_atom_of_its_element": {"Ca 3d": 0.18, "Fe 3d": 0.54, "P 3p": 0.12}}, "ground_state": {"method": "r²SCAN", "program": "our DFT code", "energy_above_hull_meV_per_atom": 42, "magnetic_order": "antiferromagnetic"}, "notes_on_the_results": {"notes": ["Within 1.5 eV of the Fermi level the density of states, per eV and atom and averaged over about 0.1 eV, is highest (1.07) at +1.40 eV. Within 1.5 eV of the Fermi level it is lowest (0.39) at −0.05 eV.", "The remaining notes are on the crystal's structure and ground state.", "In its magnetic order, a distortion strains the crystal by up to 0.5% and shifts atoms by up to 0.09 Å, which is averaged out in the structure that is given."]}, "run_times": {"this_property": ["Our DFT code, r²SCAN single point with density of states, 2 runs (36 atoms, 120 k-points, 660-point k-mesh for the density of states, spin-polarised): 5.2 to 8.7 min each on 16 vCPUs.", "Of these, the runs added for the analysis of the shells (methods run: r²SCAN) used 2.3 vCPU-hours.", "Of these, the runs added for the analysis of the Fermi level (methods run: r²SCAN) used 83 vCPU-minutes.", "A calculation may also rest on runs that weren't added for it."]}}